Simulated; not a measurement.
{"formula": "K3InAs2", "space_group": "Ibam", "property": "spin–orbit splittings at the band edges", "method": {"name": "r²SCAN with spin–orbit coupling", "program": "dft", "known_error": "In our tests on 11 semiconductors with no atom heavier than tellurium, r²SCAN's split-off energies were typically 5% under the measured ones (in Carrier and Wei, arXiv:cond-mat/0403409), while its gaps are usually too narrow, and its spin splittings have had only one test against measurement (Sakano et al., arXiv:1205.3005)."}, "notes": ["The bands, and so the gap, were made self-consistent with spin–orbit coupling, with no atom moved.", "The crystal has an inversion, which with time reversal keeps every level twofold, so no band's spins are split.", "Coordinates of k are in the reciprocal axes of the conventional cell."], "caution": "The crystal's structure or ground state is in some doubt; see the notes after the results.", "values": {"r²SCAN_gap_without_the_coupling_eV": 1.02, "r²SCAN_gap_with_the_coupling_eV": 1.01, "valence_top_at": "near k = (0, 0.33, 0)", "conduction_bottom_at": "Γ", "valence_spin_splitting_meV": 0, "valence_spin_splitting_coefficient_α_eV_Å": 0, "conduction_spin_splitting_meV": 0, "conduction_spin_splitting_coefficient_α_eV_Å": 0}, "structure": {"cell": {"a": 7.742, "b": 14.763, "c": 6.914}, "sites": [["K", "4a", 0, 0, 0.25], ["K", "8j", 0.2056, 0.3192, 0], ["In", "4b", 0.5, 0, 0.25], ["As", "8j", 0.1936, 0.6001, 0]], "relaxed_in": "r²SCAN+rVV10", "starting_structure": "a calculated one, made by putting other elements into a structure from the Materials Project or the Crystallography Open Database and relaxing it with the learned potential PET-OMat"}, "ground_state": {"method": "r²SCAN+rVV10", "program": "dft", "energy_above_hull_meV_per_atom": 0, "magnetic_order": "none"}, "notes_on_the_results": {"notes": ["Without the coupling, neither edge is a threefold level that lies clear of the other bands, so no split-off energy is given.", "The remaining notes are on the crystal's structure and ground state.", "At its size, the gap in r²SCAN+rVV10 is typically 20 to 40% too narrow, by our tests, and can be under half the real one."]}, "run_times": {"this_property": ["r²SCAN single point, 2 runs (12 atoms): 9 s (32 k-points) and 10 s (96 k-points) on 4 vCPUs (AMD EPYC).", "r²SCAN single point with band energies, 2 runs (12 atoms, 32 k-points): 30 s (bands at 30 k-points) and 39 s (bands at 11 k-points) on 4 vCPUs.", "r²SCAN+SOC single point with band energies (12 atoms, 32 k-points, with a search for the band edges over many further k-points): 28 s on 16 vCPUs (Intel Xeon).", "Together these used 13 vCPU-minutes."]}}